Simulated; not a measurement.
{"series": "dissociative adsorption, as the reaction changes (crystal: Si; face: (001)-2×1; cover of the other sites: H; at the two atoms of one dimer (bare Si and bare Si))", "what_changes": "the reaction", "about": "These values are gathered from the members' own records, and the series may have further members that aren't given here. A pair of members is compared in the methods that have both. The methods disagree on it if two put it in opposite orders, each by more than any stated margin, and it's otherwise too close to tell if one is within that margin. Signs are counted likewise. A percentage is null where the mean size is within the margin. Agreement between methods doesn't show that they're right.", "quantities": [{"quantity": "the barrier from the lowest earlier minimum on the surface to the saddle, in eV"}, {"quantity": "the largest rise on the whole way from the reactants to the products, any desorption included, in eV"}, {"quantity": "the saddle's energy from the gas, in eV"}, {"quantity": "the adsorption energy, in eV", "methods_and_checks": [{"for": ["AsCl₃(g) → AsCl₂* + Cl*", "AsH₂C(CH₃)₃(g) → AsHC(CH₃)₃* + H*", "AsH₃(g) → AsH₂* + H*", "Ga(C₂H₅)₃(g) → Ga(C₂H₅)₂* + C₂H₅*", "GaCl₃(g) → GaCl₂* + Cl*", "GeCl₄(g) → GeCl₃* + Cl*", "GeH₃CH₃(g) → GeH₂CH₃* + H*", "GeH₄(g) → GeH₃* + H*", "Ge₂H₆(g) → Ge₂H₅* + H*", "H₂O(g) → OH* + H*", "H₂S(g) → SH* + H*", "H₂Se(g) → SeH* + H*", "NH₃(g) → NH₂* + H*", "P(SiH₃)₃(g) → P(SiH₃)₂* + SiH₃*", "PH₂C(CH₃)₃(g) → PHC(CH₃)₃* + H*", "PH₃(g) → PH₂* + H*", "SbCl₃(g) → SbCl₂* + Cl*", "SbH₃(g) → SbH₂* + H*", "SiCl₄(g) → SiCl₃* + Cl*", "SiHCl₃(g) → SiCl₃* + H*", "SiHCl₃(g) → SiHCl₂* + Cl*", "SiH₂Cl₂(g) → SiHCl₂* + H*", "SiH₂Cl₂(g) → SiH₂Cl* + Cl*", "SiH₂I₂(g) → SiH₂I* + I*", "SiH₃CH₃(g) → SiH₂CH₃* + H*", "SiH₃CH₃(g) → SiH₃* + CH₃*", "SiH₃Cl(g) → SiH₂Cl* + H*", "SiH₃Cl(g) → SiH₃* + Cl*", "SiH₄(g) → SiH₃* + H*", "Si₂H₆(g) → SiH₃* + SiH₃*", "Si₂H₆(g) → Si₂H₅* + H*", "Si₃H₈(g) → SiH(SiH₃)₂* + H*", "Si₃H₈(g) → Si₂H₅* + SiH₃*", "Si₄H₁₀(g) → Si₂H₅* + Si₂H₅*", "SnH₄(g) → SnH₃* + H*"], "about": "Plane-wave PAW DFT on slabs in the DFT code, with no zero-point terms. A learned potential proposed the structures, r²SCAN+rVV10 converged them, and any other method is a single point on those. This sort of step missed our check against measurements. Against 3 measured activation energies of hydrides' and HCl's sticking on Si(001) and Ge(001), with zero-point terms added and the lowest of our mechanisms for each, r²SCAN+rVV10 was off by 0.33 eV on average (98% of their mean size), and too low in each. On the same structures the error was 0.26 eV (77%) in HSE06-D3(BJ), 0.21 eV (62%) in rev-vdW-DF2, 0.19 eV (57%) in RPBE. An apparent activation energy of sticking is only a rough measure of the saddle's energy from the gas. RPBE has no dispersion term, so can put a state that dispersion binds, as it does a large adsorbed molecule, far too high. The methods' agreement is therefore also counted without it. A value “on a cluster” is a hybrid's on the slab, corrected to the named method on a cluster that is cut from it, and so isn't independent of that hybrid's."}, {"for": ["B₂H₆(g) → BH₃* + BH₃(g)", "Ge₂H₆(g) → GeH₃* + GeH₃*", "PH₂C(CH₃)₃(g) → PH₂* + C(CH₃)₃*", "Si₂Cl₆(g) → SiCl₃* + SiCl₃*"], "about": "Plane-wave PAW DFT on slabs in the DFT code, with no zero-point terms. A learned potential proposed the structures, r²SCAN+rVV10 converged them, and any other method is a single point on those. This sort of step missed our check against measurements. Against 3 measured activation energies of hydrides' and HCl's sticking on Si(001) and Ge(001), with zero-point terms added and the lowest of our mechanisms for each, r²SCAN+rVV10 was off by 0.33 eV on average (98% of their mean size), and too low in each. On the same structures the error was 0.26 eV (77%) in HSE06-D3(BJ), 0.21 eV (62%) in rev-vdW-DF2, 0.19 eV (57%) in RPBE. An apparent activation energy of sticking is only a rough measure of the saddle's energy from the gas. RPBE has no dispersion term, so can put a state that dispersion binds, as it does a large adsorbed molecule, far too high. The methods' agreement is therefore also counted without it."}], "members": [{"member": "AsCl₃(g) → AsCl₂* + Cl*", "r²SCAN+rVV10": -0.52, "HSE06-D3(BJ)": -0.66, "rev-vdW-DF2": -0.51, "RPBE": 0.09, "ωB97M-V on a cluster": -0.49}, {"member": "AsH₂C(CH₃)₃(g) → AsHC(CH₃)₃* + H*", "r²SCAN+rVV10": -1.28, "HSE06-D3(BJ)": -1.51, "rev-vdW-DF2": -1.13, "RPBE": -0.32, "ωB97M-V on a cluster": -1.35}, {"member": "AsH₃(g) → AsH₂* + H*", "r²SCAN+rVV10": -0.81, "CCSD(T) on a cluster": -0.8, "HSE06-D3(BJ)": -1.0, "rev-vdW-DF2": -0.7, "RPBE": -0.31, "ωB97M-V on a cluster": -0.89}, {"member": "B₂H₆(g) → BH₃* + BH₃(g)", "note": "Its own record lists a doubt. Its largest rise ends at a product far above its lowest.", "r²SCAN+rVV10": -0.27, "HSE06-D3(BJ)": -0.38, "rev-vdW-DF2": -0.29, "RPBE": 0.21}, {"member": "Ga(C₂H₅)₃(g) → Ga(C₂H₅)₂* + C₂H₅*", "r²SCAN+rVV10": -1.18, "HSE06-D3(BJ)": -1.2, "rev-vdW-DF2": -1.09, "RPBE": 0.02, "ωB97M-V on a cluster": -1.04}, {"member": "GaCl₃(g) → GaCl₂* + Cl*", "note": "Its own record lists a doubt. A deeper minimum, in which a bond had already parted, isn't counted.", "r²SCAN+rVV10": -1.69, "HSE06-D3(BJ)": -1.83, "rev-vdW-DF2": -1.56, "RPBE": -0.66, "ωB97M-V on a cluster": -1.76}, {"member": "GeCl₄(g) → GeCl₃* + Cl*", "r²SCAN+rVV10": -0.4, "HSE06-D3(BJ)": -0.57, "rev-vdW-DF2": -0.41, "RPBE": 0.2, "ωB97M-V on a cluster": -0.54}, {"member": "GeH₃CH₃(g) → GeH₂CH₃* + H*", "r²SCAN+rVV10": -0.51, "CCSD(T) on a cluster": -0.45, "HSE06-D3(BJ)": -0.63, "rev-vdW-DF2": -0.48, "RPBE": -0.03, "ωB97M-V on a cluster": -0.56}, {"member": "GeH₄(g) → GeH₃* + H*", "r²SCAN+rVV10": -0.33, "CCSD(T) on a cluster": -0.27, "HSE06-D3(BJ)": -0.43, "rev-vdW-DF2": -0.32, "RPBE": 0.03, "ωB97M-V on a cluster": -0.38}, {"member": "Ge₂H₆(g) → GeH₃* + GeH₃*", "r²SCAN+rVV10": -0.52, "HSE06-D3(BJ)": -0.72, "rev-vdW-DF2": -0.52, "RPBE": 0.23}, {"member": "Ge₂H₆(g) → Ge₂H₅* + H*", "r²SCAN+rVV10": -0.49, "HSE06-D3(BJ)": -0.67, "rev-vdW-DF2": -0.47, "RPBE": 0.09, "ωB97M-V on a cluster": -0.6}, {"member": "H₂O(g) → OH* + H*", "r²SCAN+rVV10": -0.78, "CCSD(T) on a cluster": -0.67, "HSE06-D3(BJ)": -0.75, "rev-vdW-DF2": -0.67, "RPBE": -0.35, "ωB97M-V on a cluster": -0.82}, {"member": "H₂S(g) → SH* + H*", "r²SCAN+rVV10": -0.73, "CCSD(T) on a cluster": -0.65, "HSE06-D3(BJ)": -0.82, "rev-vdW-DF2": -0.68, "RPBE": -0.3, "ωB97M-V on a cluster": -0.77}, {"member": "H₂Se(g) → SeH* + H*", "r²SCAN+rVV10": -0.79, "CCSD(T) on a cluster": -0.74, "HSE06-D3(BJ)": -0.92, "rev-vdW-DF2": -0.75, "RPBE": -0.34, "ωB97M-V on a cluster": -0.85}, {"member": "NH₃(g) → NH₂* + H*", "r²SCAN+rVV10": -1.41, "CCSD(T) on a cluster": -1.35, "HSE06-D3(BJ)": -1.43, "rev-vdW-DF2": -1.28, "RPBE": -0.92, "ωB97M-V on a cluster": -1.47}, {"member": "P(SiH₃)₃(g) → P(SiH₃)₂* + SiH₃*", "r²SCAN+rVV10": -1.4, "HSE06-D3(BJ)": -1.8, "rev-vdW-DF2": -1.38, "RPBE": -0.25, "ωB97M-V on a cluster": -1.61}, {"member": "PH₂C(CH₃)₃(g) → PHC(CH₃)₃* + H*", "r²SCAN+rVV10": -1.64, "HSE06-D3(BJ)": -1.83, "rev-vdW-DF2": -1.48, "RPBE": -0.59, "ωB97M-V on a cluster": -1.66}, {"member": "PH₂C(CH₃)₃(g) → PH₂* + C(CH₃)₃*", "r²SCAN+rVV10": -1.64, "HSE06-D3(BJ)": -1.83, "rev-vdW-DF2": -1.48, "RPBE": -0.59}, {"member": "PH₃(g) → PH₂* + H*", "r²SCAN+rVV10": -1.09, "CCSD(T) on a cluster": -1.03, "HSE06-D3(BJ)": -1.23, "rev-vdW-DF2": -0.98, "RPBE": -0.58, "ωB97M-V on a cluster": -1.1}, {"member": "SbCl₃(g) → SbCl₂* + Cl*", "r²SCAN+rVV10": -0.54, "HSE06-D3(BJ)": -0.81, "rev-vdW-DF2": -0.53, "RPBE": 0.36, "ωB97M-V on a cluster": -0.73}, {"member": "SbH₃(g) → SbH₂* + H*", "r²SCAN+rVV10": -0.76, "CCSD(T) on a cluster": -0.79, "HSE06-D3(BJ)": -1.0, "rev-vdW-DF2": -0.66, "RPBE": -0.26, "ωB97M-V on a cluster": -0.88}, {"member": "SiCl₄(g) → SiCl₃* + Cl*", "r²SCAN+rVV10": -0.37, "HSE06-D3(BJ)": -0.55, "rev-vdW-DF2": -0.39, "RPBE": 0.2, "ωB97M-V on a cluster": -0.51}, {"member": "SiHCl₃(g) → SiCl₃* + H*", "r²SCAN+rVV10": -0.36, "HSE06-D3(BJ)": -0.52, "rev-vdW-DF2": -0.37, "RPBE": 0.15, "ωB97M-V on a cluster": -0.5}, {"member": "SiHCl₃(g) → SiHCl₂* + Cl*", "r²SCAN+rVV10": -0.36, "HSE06-D3(BJ)": -0.52, "rev-vdW-DF2": -0.38, "RPBE": 0.15, "ωB97M-V on a cluster": -0.5}, {"member": "SiH₂Cl₂(g) → SiHCl₂* + H*", "r²SCAN+rVV10": -0.35, "CCSD(T) on a cluster": -0.3, "HSE06-D3(BJ)": -0.49, "rev-vdW-DF2": -0.33, "RPBE": 0.15, "ωB97M-V on a cluster": -0.4}, {"member": "SiH₂Cl₂(g) → SiH₂Cl* + Cl*", "r²SCAN+rVV10": -0.39, "CCSD(T) on a cluster": -0.4, "HSE06-D3(BJ)": -0.54, "rev-vdW-DF2": -0.4, "RPBE": 0.12, "ωB97M-V on a cluster": -0.53}, {"member": "SiH₂I₂(g) → SiH₂I* + I*", "r²SCAN+rVV10": -0.66, "HSE06-D3(BJ)": -0.91, "rev-vdW-DF2": -0.65, "RPBE": 0.0, "ωB97M-V on a cluster": -0.81}, {"member": "SiH₃CH₃(g) → SiH₂CH₃* + H*", "r²SCAN+rVV10": -0.47, "CCSD(T) on a cluster": -0.42, "HSE06-D3(BJ)": -0.59, "rev-vdW-DF2": -0.45, "RPBE": 0.01, "ωB97M-V on a cluster": -0.54}, {"member": "SiH₃CH₃(g) → SiH₃* + CH₃*", "r²SCAN+rVV10": -0.48, "CCSD(T) on a cluster": -0.44, "HSE06-D3(BJ)": -0.61, "rev-vdW-DF2": -0.46, "RPBE": 0.18, "ωB97M-V on a cluster": -0.55}, {"member": "SiH₃Cl(g) → SiH₂Cl* + H*", "r²SCAN+rVV10": -0.42, "CCSD(T) on a cluster": -0.34, "HSE06-D3(BJ)": -0.56, "rev-vdW-DF2": -0.39, "RPBE": 0.01, "ωB97M-V on a cluster": -0.46}, {"member": "SiH₃Cl(g) → SiH₃* + Cl*", "r²SCAN+rVV10": -0.43, "CCSD(T) on a cluster": -0.48, "HSE06-D3(BJ)": -0.61, "rev-vdW-DF2": -0.44, "RPBE": 0.33, "ωB97M-V on a cluster": -0.62}, {"member": "SiH₄(g) → SiH₃* + H*", "r²SCAN+rVV10": -0.3, "CCSD(T) on a cluster": -0.24, "HSE06-D3(BJ)": -0.41, "rev-vdW-DF2": -0.29, "RPBE": 0.07, "ωB97M-V on a cluster": -0.36}, {"member": "Si₂Cl₆(g) → SiCl₃* + SiCl₃*", "note": "Its own record lists a doubt.", "r²SCAN+rVV10": -0.51, "HSE06-D3(BJ)": -0.83, "rev-vdW-DF2": -0.52, "RPBE": 0.63}, {"member": "Si₂H₆(g) → SiH₃* + SiH₃*", "r²SCAN+rVV10": -0.46, "CCSD(T) on a cluster": -0.45, "HSE06-D3(BJ)": -0.64, "rev-vdW-DF2": -0.43, "RPBE": 0.14, "ωB97M-V on a cluster": -0.57}, {"member": "Si₂H₆(g) → Si₂H₅* + H*", "r²SCAN+rVV10": -0.46, "CCSD(T) on a cluster": -0.45, "HSE06-D3(BJ)": -0.65, "rev-vdW-DF2": -0.43, "RPBE": 0.15, "ωB97M-V on a cluster": -0.57}, {"member": "Si₃H₈(g) → SiH(SiH₃)₂* + H*", "r²SCAN+rVV10": -0.6, "CCSD(T) on a cluster": -0.64, "HSE06-D3(BJ)": -0.89, "rev-vdW-DF2": -0.58, "RPBE": 0.19, "ωB97M-V on a cluster": -0.77}, {"member": "Si₃H₈(g) → Si₂H₅* + SiH₃*", "note": "Its own record lists a doubt.", "r²SCAN+rVV10": -0.6, "CCSD(T) on a cluster": -0.64, "HSE06-D3(BJ)": -0.89, "rev-vdW-DF2": -0.58, "RPBE": 0.19, "ωB97M-V on a cluster": -0.77}, {"member": "Si₄H₁₀(g) → Si₂H₅* + Si₂H₅*", "note": "Its own record lists a doubt.", "r²SCAN+rVV10": -0.74, "HSE06-D3(BJ)": -1.1, "rev-vdW-DF2": -0.75, "RPBE": 0.33, "ωB97M-V on a cluster": -0.95}, {"member": "SnH₄(g) → SnH₃* + H*", "note": "Its own record lists a doubt.", "r²SCAN+rVV10": -0.55, "CCSD(T) on a cluster": -0.52, "HSE06-D3(BJ)": -0.68, "rev-vdW-DF2": -0.49, "RPBE": -0.1, "ωB97M-V on a cluster": -0.6}], "agreement": {"margin": 0.03, "all methods but RPBE and ωB97M-V on a cluster and CCSD(T) on a cluster": {"on_each_member's_sign": {"agree": 39, "disagree": 0}, "on_each_pair's_order": {"agree": 624, "disagree": 16, "too_close_to_tell": 101}}, "all methods": {"on_each_member's_sign": {"agree": 13, "disagree": 20, "too_close_to_tell": 6}, "on_each_pair's_order": {"agree": 420, "disagree": 206, "too_close_to_tell": 115}}, "HSE06-D3(BJ) against r²SCAN+rVV10": {"on_each_member's_sign": {"agree": 39, "disagree": 0}, "on_each_pair's_order": {"agree": 638, "disagree": 14, "too_close_to_tell": 89}, "mean_difference": -0.172, "mean_absolute_difference_as_percent_of_the_mean_size": 24.8, "mean_absolute_difference_in_changes_between_members_as_percent_of_their_mean_size": 22.4}, "rev-vdW-DF2 against r²SCAN+rVV10": {"on_each_member's_sign": {"agree": 39, "disagree": 0}, "on_each_pair's_order": {"agree": 654, "disagree": 2, "too_close_to_tell": 85}, "mean_difference": 0.0408, "mean_absolute_difference_as_percent_of_the_mean_size": 6.7, "mean_absolute_difference_in_changes_between_members_as_percent_of_their_mean_size": 14.0}, "RPBE against r²SCAN+rVV10": {"on_each_member's_sign": {"agree": 13, "disagree": 20, "too_close_to_tell": 6}, "on_each_pair's_order": {"agree": 481, "disagree": 144, "too_close_to_tell": 116}, "mean_difference": 0.665, "mean_absolute_difference_as_percent_of_the_mean_size": 95.0, "mean_absolute_difference_in_changes_between_members_as_percent_of_their_mean_size": 63.9}, "ωB97M-V on a cluster against r²SCAN+rVV10": {"on_each_member's_sign": {"agree": 35, "disagree": 0}, "on_each_pair's_order": {"agree": 503, "disagree": 18, "too_close_to_tell": 74}, "mean_difference": -0.0903, "mean_absolute_difference_as_percent_of_the_mean_size": 14.4, "mean_absolute_difference_in_changes_between_members_as_percent_of_their_mean_size": 19.5}, "CCSD(T) on a cluster against r²SCAN+rVV10": {"on_each_member's_sign": {"agree": 21, "disagree": 0}, "on_each_pair's_order": {"agree": 177, "disagree": 2, "too_close_to_tell": 31}, "mean_difference": 0.031, "mean_absolute_difference_as_percent_of_the_mean_size": 7.8, "mean_absolute_difference_in_changes_between_members_as_percent_of_their_mean_size": 17.8}}}, {"quantity": "the reaction energy, in eV", "methods_and_checks": [{"for": ["AsCl₃(g) → AsCl₂* + Cl*", "AsH₂C(CH₃)₃(g) → AsHC(CH₃)₃* + H*", "AsH₃(g) → AsH₂* + H*", "BCl₃(g) → BCl₂* + Cl*", "BH₃(g) → BH₂* + H*", "Ga(CH₃)₃(g) → Ga(CH₃)₂* + CH₃*", "Ga(C₂H₅)₃(g) → Ga(C₂H₅)₂* + C₂H₅*", "GaCl₃(g) → GaCl₂* + Cl*", "GeCl₄(g) → GeCl₃* + Cl*", "GeH₃CH₃(g) → GeH₂CH₃* + H*", "GeH₄(g) → GeH₃* + H*", "Ge₂H₆(g) → Ge₂H₅* + H*", "H₂O(g) → OH* + H*", "H₂S(g) → SH* + H*", "H₂Se(g) → SeH* + H*", "NH₃(g) → NH₂* + H*", "P(SiH₃)₃(g) → P(SiH₃)₂* + SiH₃*", "PH₂C(CH₃)₃(g) → PHC(CH₃)₃* + H*", "PH₃(g) → PH₂* + H*", "SbCl₃(g) → SbCl₂* + Cl*", "SbH₃(g) → SbH₂* + H*", "SiCl₄(g) → SiCl₃* + Cl*", "SiHCl₃(g) → SiCl₃* + H*", "SiHCl₃(g) → SiHCl₂* + Cl*", "SiH₂Cl₂(g) → SiHCl₂* + H*", "SiH₂Cl₂(g) → SiH₂Cl* + Cl*", "SiH₂I₂(g) → SiH₂I* + I*", "SiH₃CH₃(g) → SiH₂CH₃* + H*", "SiH₃CH₃(g) → SiH₃* + CH₃*", "SiH₃Cl(g) → SiH₂Cl* + H*", "SiH₃Cl(g) → SiH₃* + Cl*", "SiH₄(g) → SiH₃* + H*", "Si₂H₆(g) → SiH₃* + SiH₃*", "Si₂H₆(g) → Si₂H₅* + H*", "Si₃H₈(g) → SiH(SiH₃)₂* + H*", "Si₃H₈(g) → Si₂H₅* + SiH₃*", "Si₄H₁₀(g) → Si₂H₅* + Si₂H₅*", "SnCl₄(g) → SnCl₃* + Cl*", "SnH₄(g) → SnH₃* + H*"], "about": "Plane-wave PAW DFT on slabs in the DFT code, with no zero-point terms. A learned potential proposed the structures, r²SCAN+rVV10 converged them, and any other method is a single point on those. This sort of step missed our check against measurements. Against 3 measured activation energies of hydrides' and HCl's sticking on Si(001) and Ge(001), with zero-point terms added and the lowest of our mechanisms for each, r²SCAN+rVV10 was off by 0.33 eV on average (98% of their mean size), and too low in each. On the same structures the error was 0.26 eV (77%) in HSE06-D3(BJ), 0.21 eV (62%) in rev-vdW-DF2, 0.19 eV (57%) in RPBE. An apparent activation energy of sticking is only a rough measure of the saddle's energy from the gas. RPBE has no dispersion term, so can put a state that dispersion binds, as it does a large adsorbed molecule, far too high. The methods' agreement is therefore also counted without it. A value “on a cluster” is a hybrid's on the slab, corrected to the named method on a cluster that is cut from it, and so isn't independent of that hybrid's."}, {"for": ["B₂H₆(g) → BH₃* + BH₃(g)", "Ge₂H₆(g) → GeH₃* + GeH₃*", "PH₂C(CH₃)₃(g) → PH₂* + C(CH₃)₃*", "Si₂Cl₆(g) → SiCl₃* + SiCl₃*"], "about": "Plane-wave PAW DFT on slabs in the DFT code, with no zero-point terms. A learned potential proposed the structures, r²SCAN+rVV10 converged them, and any other method is a single point on those. This sort of step missed our check against measurements. Against 3 measured activation energies of hydrides' and HCl's sticking on Si(001) and Ge(001), with zero-point terms added and the lowest of our mechanisms for each, r²SCAN+rVV10 was off by 0.33 eV on average (98% of their mean size), and too low in each. On the same structures the error was 0.26 eV (77%) in HSE06-D3(BJ), 0.21 eV (62%) in rev-vdW-DF2, 0.19 eV (57%) in RPBE. An apparent activation energy of sticking is only a rough measure of the saddle's energy from the gas. RPBE has no dispersion term, so can put a state that dispersion binds, as it does a large adsorbed molecule, far too high. The methods' agreement is therefore also counted without it."}], "members": [{"member": "AsCl₃(g) → AsCl₂* + Cl*", "note": "In RPBE another of its products lies lower.", "r²SCAN+rVV10": -3.25, "HSE06-D3(BJ)": -3.48, "rev-vdW-DF2": -2.99, "RPBE": -2.03}, {"member": "AsH₂C(CH₃)₃(g) → AsHC(CH₃)₃* + H*", "r²SCAN+rVV10": -2.75, "HSE06-D3(BJ)": -2.88, "rev-vdW-DF2": -2.52, "RPBE": -1.62, "ωB97M-V on a cluster": -2.84}, {"member": "AsH₃(g) → AsH₂* + H*", "r²SCAN+rVV10": -2.63, "CCSD(T) on a cluster": -2.64, "HSE06-D3(BJ)": -2.72, "rev-vdW-DF2": -2.41, "RPBE": -2.02, "ωB97M-V on a cluster": -2.71}, {"member": "BCl₃(g) → BCl₂* + Cl*", "r²SCAN+rVV10": -2.49, "HSE06-D3(BJ)": -2.59, "rev-vdW-DF2": -2.3, "RPBE": -1.64, "ωB97M-V on a cluster": -2.59}, {"member": "BH₃(g) → BH₂* + H*", "note": "Its own record lists a doubt.", "r²SCAN+rVV10": -2.3, "CCSD(T) on a cluster": -2.11, "HSE06-D3(BJ)": -2.26, "rev-vdW-DF2": -2.09, "RPBE": -1.78, "ωB97M-V on a cluster": -2.21}, {"member": "B₂H₆(g) → BH₃* + BH₃(g)", "note": "Its own record lists a doubt. Its largest rise ends at a product far above its lowest.", "r²SCAN+rVV10": -0.14, "HSE06-D3(BJ)": -0.09, "rev-vdW-DF2": -0.02, "RPBE": 0.18}, {"member": "Ga(CH₃)₃(g) → Ga(CH₃)₂* + CH₃*", "r²SCAN+rVV10": -2.93, "HSE06-D3(BJ)": -3.06, "rev-vdW-DF2": -2.73, "RPBE": -2.05, "ωB97M-V on a cluster": -3.0}, {"member": "Ga(C₂H₅)₃(g) → Ga(C₂H₅)₂* + C₂H₅*", "r²SCAN+rVV10": -3.16, "HSE06-D3(BJ)": -3.33, "rev-vdW-DF2": -2.94, "RPBE": -1.8, "ωB97M-V on a cluster": -3.25}, {"member": "GaCl₃(g) → GaCl₂* + Cl*", "note": "Its own record lists a doubt. A deeper minimum, in which a bond had already parted, isn't counted.", "r²SCAN+rVV10": -2.85, "HSE06-D3(BJ)": -2.99, "rev-vdW-DF2": -2.67, "RPBE": -2.0, "ωB97M-V on a cluster": -2.96}, {"member": "GeCl₄(g) → GeCl₃* + Cl*", "r²SCAN+rVV10": -3.3, "HSE06-D3(BJ)": -3.53, "rev-vdW-DF2": -3.15, "RPBE": -2.17, "ωB97M-V on a cluster": -3.48}, {"member": "GeH₃CH₃(g) → GeH₂CH₃* + H*", "r²SCAN+rVV10": -2.57, "CCSD(T) on a cluster": -2.59, "HSE06-D3(BJ)": -2.67, "rev-vdW-DF2": -2.36, "RPBE": -1.84, "ωB97M-V on a cluster": -2.65}, {"member": "GeH₄(g) → GeH₃* + H*", "r²SCAN+rVV10": -2.51, "CCSD(T) on a cluster": -2.51, "HSE06-D3(BJ)": -2.59, "rev-vdW-DF2": -2.29, "RPBE": -1.92, "ωB97M-V on a cluster": -2.57}, {"member": "Ge₂H₆(g) → GeH₃* + GeH₃*", "r²SCAN+rVV10": -2.68, "HSE06-D3(BJ)": -2.89, "rev-vdW-DF2": -2.49, "RPBE": -1.87}, {"member": "Ge₂H₆(g) → Ge₂H₅* + H*", "r²SCAN+rVV10": -2.67, "HSE06-D3(BJ)": -2.84, "rev-vdW-DF2": -2.46, "RPBE": -1.8, "ωB97M-V on a cluster": -2.8}, {"member": "H₂O(g) → OH* + H*", "r²SCAN+rVV10": -2.81, "CCSD(T) on a cluster": -2.71, "HSE06-D3(BJ)": -2.65, "rev-vdW-DF2": -2.54, "RPBE": -2.22, "ωB97M-V on a cluster": -2.83}, {"member": "H₂S(g) → SH* + H*", "r²SCAN+rVV10": -2.76, "CCSD(T) on a cluster": -2.71, "HSE06-D3(BJ)": -2.76, "rev-vdW-DF2": -2.53, "RPBE": -2.18, "ωB97M-V on a cluster": -2.8}, {"member": "H₂Se(g) → SeH* + H*", "r²SCAN+rVV10": -2.89, "CCSD(T) on a cluster": -2.88, "HSE06-D3(BJ)": -2.94, "rev-vdW-DF2": -2.65, "RPBE": -2.27, "ωB97M-V on a cluster": -2.96}, {"member": "NH₃(g) → NH₂* + H*", "r²SCAN+rVV10": -2.45, "CCSD(T) on a cluster": -2.39, "HSE06-D3(BJ)": -2.36, "rev-vdW-DF2": -2.2, "RPBE": -1.85, "ωB97M-V on a cluster": -2.5}, {"member": "P(SiH₃)₃(g) → P(SiH₃)₂* + SiH₃*", "r²SCAN+rVV10": -2.65, "HSE06-D3(BJ)": -3.01, "rev-vdW-DF2": -2.51, "RPBE": -1.41, "ωB97M-V on a cluster": -2.87}, {"member": "PH₂C(CH₃)₃(g) → PHC(CH₃)₃* + H*", "r²SCAN+rVV10": -2.63, "HSE06-D3(BJ)": -2.73, "rev-vdW-DF2": -2.41, "RPBE": -1.5, "ωB97M-V on a cluster": -2.7}, {"member": "PH₂C(CH₃)₃(g) → PH₂* + C(CH₃)₃*", "r²SCAN+rVV10": -2.79, "HSE06-D3(BJ)": -2.95, "rev-vdW-DF2": -2.56, "RPBE": -1.52}, {"member": "PH₃(g) → PH₂* + H*", "r²SCAN+rVV10": -2.5, "CCSD(T) on a cluster": -2.47, "HSE06-D3(BJ)": -2.55, "rev-vdW-DF2": -2.28, "RPBE": -1.91, "ωB97M-V on a cluster": -2.54}, {"member": "SbCl₃(g) → SbCl₂* + Cl*", "r²SCAN+rVV10": -3.02, "HSE06-D3(BJ)": -3.31, "rev-vdW-DF2": -2.79, "RPBE": -1.79}, {"member": "SbH₃(g) → SbH₂* + H*", "r²SCAN+rVV10": -2.78, "CCSD(T) on a cluster": -2.83, "HSE06-D3(BJ)": -2.91, "rev-vdW-DF2": -2.54, "RPBE": -2.13, "ωB97M-V on a cluster": -2.87}, {"member": "SiCl₄(g) → SiCl₃* + Cl*", "r²SCAN+rVV10": -2.6, "HSE06-D3(BJ)": -2.86, "rev-vdW-DF2": -2.47, "RPBE": -1.54, "ωB97M-V on a cluster": -2.76}, {"member": "SiHCl₃(g) → SiCl₃* + H*", "r²SCAN+rVV10": -2.56, "HSE06-D3(BJ)": -2.75, "rev-vdW-DF2": -2.38, "RPBE": -1.58, "ωB97M-V on a cluster": -2.68}, {"member": "SiHCl₃(g) → SiHCl₂* + Cl*", "r²SCAN+rVV10": -2.49, "HSE06-D3(BJ)": -2.73, "rev-vdW-DF2": -2.35, "RPBE": -1.51}, {"member": "SiH₂Cl₂(g) → SiHCl₂* + H*", "r²SCAN+rVV10": -2.48, "CCSD(T) on a cluster": -2.48, "HSE06-D3(BJ)": -2.62, "rev-vdW-DF2": -2.28, "RPBE": -1.7, "ωB97M-V on a cluster": -2.54}, {"member": "SiH₂Cl₂(g) → SiH₂Cl* + Cl*", "r²SCAN+rVV10": -2.42, "CCSD(T) on a cluster": -2.43, "HSE06-D3(BJ)": -2.59, "rev-vdW-DF2": -2.25, "RPBE": -1.67, "ωB97M-V on a cluster": -2.5}, {"member": "SiH₂I₂(g) → SiH₂I* + I*", "r²SCAN+rVV10": -2.77, "HSE06-D3(BJ)": -3.06, "rev-vdW-DF2": -2.59, "RPBE": -1.82, "ωB97M-V on a cluster": -2.94}, {"member": "SiH₃CH₃(g) → SiH₂CH₃* + H*", "r²SCAN+rVV10": -2.42, "CCSD(T) on a cluster": -2.41, "HSE06-D3(BJ)": -2.53, "rev-vdW-DF2": -2.22, "RPBE": -1.71, "ωB97M-V on a cluster": -2.46}, {"member": "SiH₃CH₃(g) → SiH₃* + CH₃*", "r²SCAN+rVV10": -2.43, "HSE06-D3(BJ)": -2.56, "rev-vdW-DF2": -2.25, "RPBE": -1.75}, {"member": "SiH₃Cl(g) → SiH₂Cl* + H*", "r²SCAN+rVV10": -2.44, "CCSD(T) on a cluster": -2.43, "HSE06-D3(BJ)": -2.55, "rev-vdW-DF2": -2.23, "RPBE": -1.78, "ωB97M-V on a cluster": -2.48}, {"member": "SiH₃Cl(g) → SiH₃* + Cl*", "r²SCAN+rVV10": -2.47, "CCSD(T) on a cluster": -2.46, "HSE06-D3(BJ)": -2.61, "rev-vdW-DF2": -2.3, "RPBE": -1.81, "ωB97M-V on a cluster": -2.53}, {"member": "SiH₄(g) → SiH₃* + H*", "r²SCAN+rVV10": -2.36, "CCSD(T) on a cluster": -2.33, "HSE06-D3(BJ)": -2.45, "rev-vdW-DF2": -2.15, "RPBE": -1.8, "ωB97M-V on a cluster": -2.38}, {"member": "Si₂Cl₆(g) → SiCl₃* + SiCl₃*", "note": "Its own record lists a doubt.", "r²SCAN+rVV10": -3.0, "HSE06-D3(BJ)": -3.36, "rev-vdW-DF2": -2.81, "RPBE": -1.31}, {"member": "Si₂H₆(g) → SiH₃* + SiH₃*", "r²SCAN+rVV10": -2.69, "CCSD(T) on a cluster": -2.76, "HSE06-D3(BJ)": -2.89, "rev-vdW-DF2": -2.51, "RPBE": -1.9, "ωB97M-V on a cluster": -2.79}, {"member": "Si₂H₆(g) → Si₂H₅* + H*", "r²SCAN+rVV10": -2.53, "CCSD(T) on a cluster": -2.57, "HSE06-D3(BJ)": -2.69, "rev-vdW-DF2": -2.32, "RPBE": -1.68, "ωB97M-V on a cluster": -2.62}, {"member": "Si₃H₈(g) → SiH(SiH₃)₂* + H*", "r²SCAN+rVV10": -2.69, "CCSD(T) on a cluster": -2.78, "HSE06-D3(BJ)": -2.91, "rev-vdW-DF2": -2.49, "RPBE": -1.7, "ωB97M-V on a cluster": -2.81}, {"member": "Si₃H₈(g) → Si₂H₅* + SiH₃*", "note": "Its own record lists a doubt.", "r²SCAN+rVV10": -2.77, "CCSD(T) on a cluster": -2.92, "HSE06-D3(BJ)": -3.04, "rev-vdW-DF2": -2.6, "RPBE": -1.72, "ωB97M-V on a cluster": -2.94}, {"member": "Si₄H₁₀(g) → Si₂H₅* + Si₂H₅*", "note": "Its own record lists a doubt.", "r²SCAN+rVV10": -2.87, "HSE06-D3(BJ)": -3.2, "rev-vdW-DF2": -2.7, "RPBE": -1.56}, {"member": "SnCl₄(g) → SnCl₃* + Cl*", "r²SCAN+rVV10": -3.36, "HSE06-D3(BJ)": -3.63, "rev-vdW-DF2": -3.2, "RPBE": -2.22, "ωB97M-V on a cluster": -3.55}, {"member": "SnH₄(g) → SnH₃* + H*", "note": "Its own record lists a doubt.", "r²SCAN+rVV10": -2.71, "CCSD(T) on a cluster": -2.76, "HSE06-D3(BJ)": -2.82, "rev-vdW-DF2": -2.48, "RPBE": -2.07, "ωB97M-V on a cluster": -2.79}], "agreement": {"margin": 0.03, "all methods but RPBE and ωB97M-V on a cluster and CCSD(T) on a cluster": {"on_each_member's_sign": {"agree": 42, "disagree": 0, "too_close_to_tell": 1}, "on_each_pair's_order": {"agree": 749, "disagree": 41, "too_close_to_tell": 113}}, "all methods": {"on_each_member's_sign": {"agree": 42, "disagree": 1}, "on_each_pair's_order": {"agree": 423, "disagree": 359, "too_close_to_tell": 121}}, "HSE06-D3(BJ) against r²SCAN+rVV10": {"on_each_member's_sign": {"agree": 43, "disagree": 0}, "on_each_pair's_order": {"agree": 753, "disagree": 41, "too_close_to_tell": 109}, "mean_difference": -0.148, "mean_absolute_difference_as_percent_of_the_mean_size": 6.2, "mean_absolute_difference_in_changes_between_members_as_percent_of_their_mean_size": 32.2}, "rev-vdW-DF2 against r²SCAN+rVV10": {"on_each_member's_sign": {"agree": 42, "disagree": 0, "too_close_to_tell": 1}, "on_each_pair's_order": {"agree": 800, "disagree": 2, "too_close_to_tell": 101}, "mean_difference": 0.199, "mean_absolute_difference_as_percent_of_the_mean_size": 7.5, "mean_absolute_difference_in_changes_between_members_as_percent_of_their_mean_size": 10.1}, "RPBE against r²SCAN+rVV10": {"on_each_member's_sign": {"agree": 42, "disagree": 1}, "on_each_pair's_order": {"agree": 499, "disagree": 273, "too_close_to_tell": 131}, "mean_difference": 0.874, "mean_absolute_difference_as_percent_of_the_mean_size": 33.1, "mean_absolute_difference_in_changes_between_members_as_percent_of_their_mean_size": 82.3}, "ωB97M-V on a cluster against r²SCAN+rVV10": {"on_each_member's_sign": {"agree": 34, "disagree": 0}, "on_each_pair's_order": {"agree": 485, "disagree": 7, "too_close_to_tell": 69}, "mean_difference": -0.0882, "mean_absolute_difference_as_percent_of_the_mean_size": 3.5, "mean_absolute_difference_in_changes_between_members_as_percent_of_their_mean_size": 23.9}, "CCSD(T) on a cluster against r²SCAN+rVV10": {"on_each_member's_sign": {"agree": 21, "disagree": 0}, "on_each_pair's_order": {"agree": 176, "disagree": 8, "too_close_to_tell": 26}, "mean_difference": 0.000476, "mean_absolute_difference_as_percent_of_the_mean_size": 1.8, "mean_absolute_difference_in_changes_between_members_as_percent_of_their_mean_size": 38.9}}}]}